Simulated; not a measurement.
{"formula": "Cu4O(PO4)2", "space_group": "Pnma", "property": "refractive index and optical absorption", "method": {"name": "r²SCAN by independent particles, moved to HSE06's gap, without excitons, local fields, phonons or spin–orbit coupling", "program": "dft", "known_error": "We have no test on magnets, and in our tests on 54 other crystals with direct gaps over 1.2 eV, it missed the refractive index measured below the gap by 3% on average."}, "notes": ["The onsets share the error of HSE06's gap. In our tests on nine magnetic oxides of copper, HSE06's gap was always wider than the measured one, by 1.4 eV on average.", "Coordinates of k are in the reciprocal axes of the conventional cell.", "The remaining notes are on the crystal's structure and ground state.", "r²SCAN can choose the wrong magnetic order, or give one to a crystal that really has none."], "caution": "Some of these results are doubtful; see the notes after them.", "structure": {"cell": {"a": 8.083, "b": 6.243, "c": 13.493}, "sites": [["Cu", "4c", 0.0688, 0.25, 0.0876], ["Cu", "4c", 0.357, 0.25, 0.9454], ["Cu", "8d", 0.1454, 0.0051, 0.6575], ["P", "4c", 0.1554, 0.25, 0.4175], ["P", "4c", 0.4984, 0.25, 0.6571], ["O", "4c", 0.0909, 0.25, 0.5266], ["O", "4c", 0.0986, 0.25, 0.7439], ["O", "4c", 0.121, 0.25, 0.9296], ["O", "4c", 0.3009, 0.25, 0.0898], ["O", "4c", 0.3405, 0.25, 0.4182], ["O", "8d", 0.0913, 0.0452, 0.3643], ["O", "8d", 0.1106, 0.5484, 0.152]], "relaxed_in": "r²SCAN", "starting_structure": "a calculated one from the Materials Project"}, "values": {"refractive_index_at_long_wavelengths": 1.86, "electronic_permittivity": 3.47, "refractive_index_at_589_nm": 1.92, "refractive_index_at_589_nm_by_polarisation": {"along a": 2.01, "along b": 1.92, "along c": 1.83}, "birefringence_at_long_wavelengths": 0.154, "birefringence_at_589_nm": 0.171, "abbe_number": 18, "onset_of_direct_absorption_at_1_per_μm_eV": 3.64, "onset_above_band_gap_eV": 0.15, "onset_of_direct_absorption_at_10_per_μm_eV": 3.77, "direct_absorption_at_589_nm_per_μm": 0, "efficiency_of_an_ideal_solar_cell_0.5_μm_thick_by_direct_absorption_percent": 0.7}, "ground_state": {"method": "r²SCAN", "program": "dft", "energy_above_hull_meV_per_atom": 7, "magnetic_order": "ferrimagnetic"}, "notes_on_the_results": {"notes": ["Every transition is moved up by 2.46 eV, which makes the least direct gap 3.62 eV, as in HSE06. The band gap in HSE06 is 3.49 eV, and without a phonon or the flip of a spin nothing is absorbed between the two.", "The transition across r²SCAN's least direct gap, at the zone-boundary point k = (0.5, 0, 0), is forbidden or nearly so: its Kane energy 2|p|²/m is under 0.01 eV. No transition at that point up to 3.0 eV higher has a mean Kane energy of 1 eV.", "The polarisations' onsets lie close together: their spread, from where one reaches 1 per μm to where all do, is 0.06 eV.", "Up to 11 eV, the mean ε₂, smoothed, has peaks of 2.4 at 5.1 eV, 1.4 at 6.7 eV and 1.2 at 8.2 eV.", "The shift exceeds the gap that it corrects, so the strength of the absorption near the edge is uncertain. Where that absorption is strong, the index is uncertain too, even at long wavelengths. In a magnet one shift for all transitions is crude, and those within an ion's own shell, which colour many such crystals, are missing. Its magnetic order, with its orbitals, has less symmetry than the given structure, and so adds to any difference between polarisations. Domains, or warmth, would average that part out. Local fields, which are strong in a molecule or a molecular ion, would lower the index most along its bonds, and can halve the birefringence.", "The order of its spins splits polarisations that the given structure makes alike, so the spread of the onsets is unsure, and the birefringence may owe something to that order.", "The remaining notes are on the crystal's structure and ground state.", "Its opposed Cu moments are equal, as in an antiferromagnet, and it counts as ferrimagnetic only because the cell that was calculated lacks the symmetry that relates their sites in the structure that is given.", "In its magnetic order, a distortion shifts atoms by up to 0.04 Å, which is averaged out in the structure that is given.", "Without a U, the gap in r²SCAN of a compound with moments on an open d shell can be several times too narrow."]}, "run_times": {"this_property": ["HSE06 single point with band energies (60 atoms, 8 k-points, bands at 5 k-points, spin-polarised): 4.4 min on 32 vCPUs (AMD EPYC).", "r²SCAN single point with independent-particle optics, 2 runs (60 atoms, 72 k-points, spin-polarised): 15 min (1 k-point for the optics, 73 empty bands) and 1.7 h (157 empty bands) on 16 vCPUs (AMD EPYC).", "Together these used 33 vCPU-hours."]}}